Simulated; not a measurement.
{"reaction": "SiCl2(OiPr)2 → SiCl(OiPr)2 + Cl", "what": "Loss of Cl from dichlorodiisopropoxysilane as a radical, in the gas", "ligands": {"OiPr": "isopropoxo"}, "about": "Each species is calculated as one uncharged molecule in vacuum, in its lowest form found, whatever its form in a real solid, liquid or vapour. Molecules are chosen to fill series, and some have never been made.", "series": ["Loss of Cl from MCl2(OiPr)2 as a radical, in the gas", "Loss of Cl from SiCl2Z2 as a radical, in the gas", "Loss of Cl from SiClₙ(OiPr)₄₋ₙ as a radical, in the gas"], "method": {"program": "The DFT code, in Gaussian basis sets, with all electrons and scalar relativity (X2C).", "structures": "Shapes, conformers and spins were searched with the learned potential OrbMol-v2. The lowest few of each spin were then relaxed in PBE0-D3(BJ), which also gave the harmonic vibrations. That used x2c-TZVPPall on C and H, and the energies' basis on other atoms.", "energies": "Single points on those structures, each with a search for lower electronic states, in x2c-TZVPPall (quadruple zeta from K on) with added diffuse functions, and with no counterpoise correction. Open shells are unrestricted, and so is a singlet where that lowers it. Each species has the spin that is lowest in ωB97M-V, which is the main method. ωB97M(2) is a double hybrid.", "CCSD(T)": "On restricted Hartree–Fock orbitals, in x2c-TZVPPall, plus MP2's change on going to x2c-QZVPPall with added diffuse functions. Hf to Hg instead have cc-pwCVTZ-PP and cc-pwCVQZ-PP, with core potentials. The valence is correlated, with any shells just under it, and the rest is frozen. It isn't extrapolated to a complete basis.", "thermal_terms": "An ideal gas at 1 bar, of rigid rotors with PBE0-D3(BJ)'s unscaled harmonic vibrations. The entropy of modes under about 100 cm⁻¹ is damped by Grimme's formula. Only one conformer counts, so entropies and free energies of floppy molecules are rough. All the methods share these terms, and the spin–orbit shift.", "charges_and_bond_orders": "Intrinsic charges and spin populations come from the DFT code's own form of intrinsic atomic orbitals, and bond orders are Wiberg–Mayer indices in similar orbitals.", "spin_orbit_coupling": "Only degenerate radicals' first-order lowering is counted, from their PBE0 orbitals, or for a free atom from the DFT code's built-in PBE atom."}, "check_against_measurements": "On 36 measured main-group bond enthalpies (nearly all to H, halogens or alkyls, and none of them to Ga or In), ωB97M-V is off by a mean of 10 kJ/mol (3.1%), and passes the marks that were set beforehand. Its changes between like molecules are 18% off, and 40 of the 40 clear ones have the right sign. The other methods' mean errors are PBE0-D3(BJ) 4.7% on 39, r²SCAN-D4 5.4% on 39, ωB97M(2) 3.3%, CCSD(T) 3.3% on 38. Cases that the two ωB97M functionals were probably fitted to don't count for those.", "check_of_the_search": "Of 139 random reactions that were searched again, with 2.5 times the effort and other random starts, 0 of 263 species and 2 of 32 saddles came out over 4 kJ/mol lower. The largest fall in a barrier was 41 kJ/mol (13%). The reaction enthalpies moved by a mean of 0.1 kJ/mol (0.04%). That leaves out 1 whose repeat hadn't ended.", "products_less_reactants": {"enthalpy_at_298_K_kJ_per_mol": {"ωB97M-V": 494.9, "PBE0-D3(BJ)": 474.3, "r²SCAN-D4": 473.5, "ωB97M(2)": 487.6, "CCSD(T)": 482.5}, "agreement": "The 5 values agree on its sign. They span 21 kJ/mol, or 4% of ωB97M-V's.", "its_parts_kJ_per_mol": {"ωB97M-V electronic energy": 502.7, "spin–orbit shift": -3.7, "PBE0-D3(BJ) zero-point energy": -6.9, "heating to 298 K": 2.7}, "PBE0-D3(BJ)_entropy_at_298_K_J_per_mol_K": 156, "ωB97M-V_Gibbs_energy_at_1_bar_kJ_per_mol": {"298 K": 448, "500 K": 416, "700 K": 384}, "D3(BJ)_dispersion's_part_of_PBE0's_value_kJ_per_mol": 7.8}, "the_broken_bond_in_PBE0-D3(BJ)": {"ligand": "Cl", "distances_Å": {"Si–Cl": 2.051}, "bond_order": 0.85, "relaxed_force_constant_N_per_m": 270, "ligand's_intrinsic_charge_e": -0.34, "ligand's_Bader_charge_e": -0.77, "electronic_energy_to_part_the_unrelaxed_fragments_kJ_per_mol": 484, "their_relaxation_afterwards_kJ_per_mol": {"the rest": -3, "the ligand": 0}}, "ceilings_on_the_rate": {"method": "A rough ceiling, as no path was searched: the equilibrium constant, times the rate at which the two products would rejoin if every collision of hard spheres 5 Å across did so, and at most kT/h. A barrier to rejoining, a change of spin or the need to line up makes the real rate lower, perhaps by powers of ten. It's the forward rate alone, in the high-pressure limit, so a small molecule at a reactor's pressure can be far slower, and a surface far faster. The rates aren't checked against measurements, and an error of 10 kJ/mol changes one 8-fold at 300 °C. The methods share their entropies, whose error can be tenfold too, and isn't in the spread.", "200 °C": {"log10_of_the_rate_per_s": {"ωB97M-V": -36.6, "PBE0-D3(BJ)": -34.3, "r²SCAN-D4": -34.2, "ωB97M(2)": -35.7, "CCSD(T)": -35.2}, "spread_across_methods_in_powers_of_ten": 2.4, "in_ωB97M-V": {"set_by": "the products' parting", "ΔH_kJ_per_mol": 495, "log10_of_the_prefactor_of_exp(−ΔH/RT)_per_s": 18.1}}, "300 °C": {"log10_of_the_rate_per_s": {"ωB97M-V": -27.0, "PBE0-D3(BJ)": -25.2, "r²SCAN-D4": -25.1, "ωB97M(2)": -26.4, "CCSD(T)": -25.9}, "spread_across_methods_in_powers_of_ten": 1.9, "in_ωB97M-V": {"set_by": "the products' parting", "ΔH_kJ_per_mol": 495, "log10_of_the_prefactor_of_exp(−ΔH/RT)_per_s": 18.1}}, "400 °C": {"log10_of_the_rate_per_s": {"ωB97M-V": -20.3, "PBE0-D3(BJ)": -18.7, "r²SCAN-D4": -18.7, "ωB97M(2)": -19.8, "CCSD(T)": -19.4}, "spread_across_methods_in_powers_of_ten": 1.7, "in_ωB97M-V": {"set_by": "the products' parting", "ΔH_kJ_per_mol": 495, "log10_of_the_prefactor_of_exp(−ΔH/RT)_per_s": 18.1}}}, "species": [{"species": "SiCl2(OiPr)2", "name": "dichlorodiisopropoxysilane", "formula": "C6H14Cl2O2Si", "spin": "singlet", "starts_relaxed": {"by the learned potential": 32, "by DFT, until clearly higher": 3}, "in_PBE0-D3(BJ)": {"bonds_to_the_centre": [{"ligand": "Cl", "count": 2, "distances_Å": {"Si–Cl": 2.051}, "bond_order": 0.85, "relaxed_force_constant_N_per_m": 270, "ligand's_intrinsic_charge_e": -0.34}, {"ligand": "OiPr", "count": 2, "distances_Å": {"Si–O": 1.604}, "bond_order": 0.82, "relaxed_force_constant_N_per_m": 542, "ligand's_intrinsic_charge_e": -0.41}], "angles_degrees": {"Cl–Si–Cl": [105], "Cl–Si–O": [111], "O–Si–O": [107]}, "centre's_charge_e": {"intrinsic": 1.5, "Bader": 3.13}, "dipole_moment_D": 0.27, "highest_filled_level_eV": -8.46, "orbital_gap_eV": 8.19, "zero_point_energy_kJ_per_mol": 531.1, "entropy_at_298_K_J_per_mol_K": 505, "strongest_harmonic_infrared_bands_[cm⁻¹,km/mol]": [[579, 211], [774, 88], [1110, 688], [1138, 202], [3140, 137]], "atoms_Å": "Si 0.000 0.000 0.000; Cl -0.643 -1.880 -0.505; Cl -1.647 0.954 0.762; C 0.525 0.356 -3.628; C -0.169 1.045 -2.477; C -0.262 2.543 -2.648; O 0.576 0.776 -1.280; H -0.014 0.536 -4.560; H 0.575 -0.720 -3.460; H 1.542 0.738 -3.736; H -1.180 0.633 -2.369; H 0.738 2.973 -2.734; H -0.763 2.998 -1.793; H -0.825 2.787 -3.551; C 1.302 0.382 3.425; C 1.070 -0.680 2.376; C 2.065 -1.815 2.445; O 1.180 -0.066 1.085; H 1.226 -0.049 4.425; H 2.298 0.813 3.307; H 0.566 1.181 3.334; H 0.057 -1.085 2.495; H 3.078 -1.433 2.306; H 1.863 -2.552 1.669; H 2.010 -2.309 3.417"}}, {"species": "SiCl(OiPr)2", "name": "chlorodiisopropoxosilicon", "formula": "C6H14ClO2Si", "spin": "doublet", "⟨S²⟩_in_ωB97M-V": 0.751, "starts_relaxed": {"by the learned potential": 32, "by DFT, until clearly higher": 3}, "in_PBE0-D3(BJ)": {"bonds_to_the_centre": [{"ligand": "Cl", "count": 1, "distances_Å": {"Si–Cl": 2.086}, "bond_order": 0.88, "relaxed_force_constant_N_per_m": 226, "ligand's_intrinsic_charge_e": -0.35}, {"ligand": "OiPr", "count": 1, "distances_Å": {"Si–O": 1.631}, "bond_order": 0.85, "relaxed_force_constant_N_per_m": 466, "ligand's_intrinsic_charge_e": -0.42}, {"ligand": "OiPr", "count": 1, "distances_Å": {"Si–O": 1.618}, "bond_order": 0.86, "relaxed_force_constant_N_per_m": 493, "ligand's_intrinsic_charge_e": -0.42}], "angles_degrees": {"Cl–Si–O": [108, 111], "O–Si–O": [109]}, "centre's_charge_e": {"intrinsic": 1.19, "Bader": 2.38}, "centre's_intrinsic_spin_population": 0.76, "dipole_moment_D": 1.99, "highest_filled_level_eV": -6.22, "orbital_gap_eV": 3.89, "zero_point_energy_kJ_per_mol": 524.3, "entropy_at_298_K_J_per_mol_K": 496, "strongest_harmonic_infrared_bands_[cm⁻¹,km/mol]": [[504, 98], [1057, 130], [1066, 488], [1134, 123], [3139, 111]], "atoms_Å": "Si 0.000 0.000 0.000; Cl -0.070 -2.053 0.359; C -0.291 -0.020 3.679; C -1.061 0.478 2.476; C -1.856 1.731 2.761; O -0.123 0.767 1.435; H -0.973 -0.248 4.500; H 0.414 0.743 4.016; H 0.266 -0.924 3.430; H -1.740 -0.313 2.137; H -2.388 2.063 1.869; H -1.190 2.534 3.084; H -2.587 1.548 3.551; C 3.101 1.738 0.374; C 2.691 0.344 -0.042; C 3.658 -0.297 -1.009; O 1.406 0.410 -0.686; H 4.075 1.717 0.869; H 2.371 2.162 1.063; H 3.172 2.385 -0.502; H 2.604 -0.287 0.851; H 3.319 -1.295 -1.286; H 3.736 0.306 -1.916; H 4.649 -0.377 -0.560"}}, {"species": "Cl", "name": "chlorine atom", "formula": "Cl", "smiles": "[Cl]", "spin": "doublet", "⟨S²⟩_in_ωB97M-V": 0.752}], "run_times": ["search over shapes, conformers and spins, with the learned potential OrbMol-v2, 2 runs (24 to 25 atoms): 113 to 168 s each on 4 vCPUs (AMD EPYC).", "PBE0-D3(BJ) relaxations and vibrations, in the DFT code (25 atoms): 240 s on 16 vCPUs (AMD EPYC).", "single points in four functionals, with PBE0's charges and bond orders, in the DFT code (25 atoms): 91 s on 16 vCPUs (AMD EPYC).", "PBE0-D3(BJ) relaxations and vibrations, in the DFT code (24 atoms): 455 s on 8 vCPUs (AMD EPYC).", "single points in four functionals, with PBE0's charges and bond orders, in the DFT code (24 atoms): 120 s on 8 vCPUs (AMD EPYC).", "PBE0-D3(BJ) relaxations and vibrations, in the DFT code (1 atoms): 5 s on 4 vCPUs (Intel Xeon).", "single points in four functionals, with PBE0's charges and bond orders, in the DFT code (1 atoms): 7 s on 4 vCPUs (Intel Xeon).", "CCSD(T) in a triple-zeta basis, and MP2 in a quadruple-zeta one, in the DFT code, 2 runs (24 to 25 atoms): 36 to 42 s each on one H200.", "CCSD(T) in a triple-zeta basis, and MP2 in a quadruple-zeta one, in the DFT code (1 atoms): 4 s on 4 vCPUs (AMD EPYC).", "PBE0-D3(BJ) single points of the two unrelaxed fragments, in the DFT code (24 atoms): 12 s on 8 vCPUs (AMD EPYC)."]}